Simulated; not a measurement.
{"material": "amorphous Si₅₁Al₄₉ oxynitride with 51% N", "family": "silicate glasses and oxynitrides", "design": {"base": "Al", "second": "Si", "second_percent": 51, "third": null, "third_percent": 0, "fourth": null, "fourth_percent": 0, "nitrogen": 51}, "nominal_atomic_percent": {"Al": 20.43, "N": 29.74, "O": 28.57, "Si": 21.26}, "method": "The learned potential PET-MAD-S 1.6 cooled 6 melts of about 100 atoms (starting temperature 3800 to 4300 K) at 83 to 94 K/ps, with its pressure corrected to DFT's, to 45% of their starting temperature, and then to 300 K in a few ps. r²SCAN+rVV10 then relaxed each glass's atoms and volume at 0 K. Springs kept the hot anions from pairing. So fast a quench leaves more disorder than a real glass has, and the composition may really crystallise or unmix. VASP then calculated the cells in r²SCAN+rVV10 at one k-point, without spin. A cell counts as relaxed if no force is over 0.15 eV/Å. A learned potential proposes how the ions follow a strain or a field, and directions in which it slides are pinned. That can leave one cell's modulus a fifth too high. The moduli are Voigt's averages, an upper bound. Neighbours are counted within 1.32 times the cation's usual distance to its three nearest anions, and their means are over the cations. The mean bond length averages each kind of bond's median. The formation energy is from the elements' crystals and molecules, whose runs had their own cutoff and k-meshes, with no correction. The electrons' responses are plain r²SCAN's. The spectrum is of independent electrons on a finer mesh, with the empty bands raised by HSE06's shift. Tauc's line is fitted where α is 30,000 to 200,000 per cm, and no gap is given where it ends well below the cells' lowest transitions. The index is at 633 nm, from ε∞ in a finite field, with that spectrum's dispersion.", "check_against_measurements": {"summary": "Against measurements on dense films and bulk glasses of oxides and oxynitrides, this method's mean error, and its root-mean-square error in a change, were: density 1% low and 5% (45 cases); Young's modulus 18% low and 21% (29 cases); index 1% high and 3% (34 cases); dielectric constant κ 3% low and 37% (76 cases); Tauc gap 13% low and 23% (31 cases, and 1 with no value). Over amorphous materials of all sorts, they were 1% high and 2% for 50 bond lengths, and 1% high and 13% for 53 coordination numbers. No formation energy or thermal conductivity was compared.", "properties": {"density": {"bar": "met", "least_change_taken_as_resolved": "12%"}, "Young's modulus": {"bar": "missed, with an error in a change of 21% (23% among films), against a bar of 11% and 64% for predicting no change", "least_change_taken_as_resolved": "26%"}, "refractive index": {"bar": "missed, with an error in a change of 4.1% among films, against a bar of 3.5% and 19% for predicting no change", "least_change_taken_as_resolved": "7%"}, "dielectric constant κ": {"bar": "missed, with an error in a change of 37% (45% among films), against a bar of 15% and 90% for predicting no change", "least_change_taken_as_resolved": "45%"}, "Tauc gap": {"bar": "missed, with an error in a change of 23%, against a bar of 9% and 39% for predicting no change", "least_change_taken_as_resolved": "26%"}, "mean bond length": {"bar": "missed, with an error in a change of 2.7% among films, against a bar of 2% and 22% for predicting no change", "least_change_taken_as_resolved": "4%"}, "mean coordination number": {"bar": "missed, with an error in a change of 13% (15% among films), against a bar of 10% and 69% for predicting no change", "least_change_taken_as_resolved": "17%"}}}, "density_g_per_cm3": {"mean": 2.95, "standard_error": 0.017, "cells": 6}, "youngs_modulus_gpa": {"mean": 174.633, "standard_error": 5.966, "cells": 6}, "refractive_index": {"mean": 1.843, "standard_error": 0.005, "cells": 4}, "static_dielectric_constant": {"mean": 8.073, "standard_error": 0.105, "cells": 4}, "tauc_gap_ev": {"mean": 4.939, "standard_error": 0.136, "cells": 4}, "mean_coordination": {"mean": 4.092, "standard_error": 0.009, "cells": 6}, "mean_bond_length_angstrom": {"mean": 1.772, "standard_error": 0.001, "cells": 6}, "formation_energy_ev_per_atom": {"mean": -2.045, "standard_error": 0.009, "cells": 6}, "reuss_lower_bound_on_youngs_modulus_gpa": 164.344, "neighbours": {"Al": {"N": {"number": 2.203, "median_distance_angstrom": 1.875}, "O": {"number": 1.976, "median_distance_angstrom": 1.819}}, "N": {"Al": {"number": 1.514, "median_distance_angstrom": 1.875}, "Si": {"number": 1.788, "median_distance_angstrom": 1.724}}, "O": {"Al": {"number": 1.413, "median_distance_angstrom": 1.819}, "Si": {"number": 1.122, "median_distance_angstrom": 1.645}}, "Si": {"N": {"number": 2.5, "median_distance_angstrom": 1.724}, "O": {"number": 1.508, "median_distance_angstrom": 1.645}}}, "spectrum": {"note": "Near and below the gap it includes the defect states that so fast a quench leaves.", "photon_energy_ev": [3.9, 4.4, 4.9, 5.4, 5.9, 6.4, 6.9, 7.4, 7.9], "epsilon_2": [0.001, 0.014, 0.044, 0.132, 0.308, 0.6, 1.022, 1.489, 2.029]}, "notes_on_the_results": {"remarks": ["HSE06's highest filled and lowest empty levels at Γ, which may be a defect's, lie 4.45, 3.97, 4.54, 4.43 eV apart in the cells. It puts the six levels on each side of the gap 0.92 eV further apart, on average, than r²SCAN does.", "Tauc's line is fitted to the cells' mean r²SCAN spectrum of independent electrons, raised by that much, where α is 30,000 to 200,000 cm⁻¹. α first reaches 10,000 cm⁻¹ at 5.05 eV and 100,000 cm⁻¹ at 6.50 eV.", "The cells' own indices are 1.846, 1.838, 1.833, 1.855, and those cells' mean density is 2.965 g/cm³."]}, "run_times": ["melt and quench on the learned potential PET-MAD-S 1.6 (with VASP's single points, to correct its pressure), 6 runs (96 to 103 atoms): 2,871 to 7,019 s each on 4 vCPUs (AMD EPYC, Intel Xeon).", "r²SCAN+rVV10 relaxation in VASP, 6 runs (96 to 103 atoms): 281 to 819 s each on 16 vCPUs (AMD EPYC, Intel Xeon).", "r²SCAN response to a field in VASP, 4 runs (96 to 103 atoms): 570 to 1,019 s each on 16 vCPUs (AMD EPYC, Intel Xeon).", "r²SCAN+rVV10 force constants in VASP, 4 runs (96 to 103 atoms): 394 to 610 s each on 16 vCPUs (AMD EPYC).", "r²SCAN+rVV10 elastic constants in VASP, 6 runs (96 to 103 atoms): 506 to 868 s each on 16 vCPUs (AMD EPYC, Intel Xeon).", "HSE06 levels in VASP, 4 runs (96 to 103 atoms): 110 to 136 s each on 16 vCPUs (AMD EPYC).", "r²SCAN optical spectrum in VASP, 4 runs (96 to 103 atoms): 347 to 608 s each on 16 vCPUs (AMD EPYC)."]}